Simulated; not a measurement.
{"formula": "Ag5ZnGa2", "space_group": "Immm", "property": "plasma frequency and Fermi velocity", "method": {"name": "r²SCAN", "program": "The DFT code and BoltzTraP2 26.3.1", "known_error": "In our tests on 28 metals, its plasma frequencies missed the measured ones by 13% in the median and were mostly too high, most of all in the magnets Fe and FeSn, at 1.7 and 2.6 times the measured."}, "notes": ["BoltzTraP2 interpolated the bands from 1776 irreducible k-points. The sums over the Fermi surface are at 300 K, without spin–orbit coupling. The plasma frequency is Drude's, unscreened. All electrons are taken to have one mean free path λ, which isn't calculated. Correlations that make electrons heavier are left out."], "values": {"plasma_frequency_eV": 6.79, "rms_fermi_velocity_1e5_m_per_s": 10.5, "resistivity_times_mean_free_path_1e-16_ohm_m2": 11.7, "lowest_plasma_frequency_eV": 5.77, "highest_plasma_frequency_eV": 7.37, "resistivity_times_mean_free_path_along_best_axis_1e-16_ohm_m2": 10.1, "resistivity_times_mean_free_path_along_worst_axis_1e-16_ohm_m2": 16.0}, "structure": {"cell": {"a": 2.999, "b": 7.168, "c": 12.794}, "sites": [["Ag", "2a", 0, 0, 0], ["Ag", "8l", 0, 0.2187, 0.3771], ["Zn", "2d", 0.5, 0, 0.5], ["Ga", "4i", 0, 0, 0.2111]], "relaxed_in": "r²SCAN", "starting_structure": "a calculated one from the Alexandria database"}, "ground_state": {"method": "r²SCAN", "program": "dft", "energy_above_hull_meV_per_atom": 84, "magnetic_order": "none"}, "notes_on_the_results": {"notes": ["The plasma frequency is 7.37 eV along c, 7.13 along a and 5.77 along b, with a root mean square of 6.79. On their own k-mesh, these sums have 0.27 states per eV and atom at the Fermi level.", "The resistivity times λ is 10.1 × 10⁻¹⁶ Ω m² along a, 10.6 along c and 16.0 along b, with a harmonic mean of 11.7."]}, "run_times": {"this_property": ["r²SCAN single point with band energies (8 atoms, 320 k-points, bands at 100 k-points): 43 s on 4 vCPUs (Intel Xeon).", "r²SCAN single point with band energies, 7 runs (8 atoms, 320 k-points): from 11 s (bands at 320 k-points) to 25 s (bands at 888 k-points) on 16 vCPUs, summing to 2.2 min.", "BoltzTraP2, band interpolation and Boltzmann transport, 4 runs (8 atoms, 5 bands): from 11 s (100 irreducible k-points) to 23 s (1,776 irreducible k-points) on 4 vCPUs (Intel Xeon), summing to 57 s.", "Together these used 42 vCPU-minutes."]}}